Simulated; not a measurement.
{"defect": "O in place of N", "passivant": "H", "place": "5.8 Å into the Al₀.₂₅Ga₀.₇₅N from interface 2, the N face, (000-1), of Al₀.₂₅Ga₀.₇₅N under Si₃N₄", "stack": "Si₃N₄ on the polar faces of Al₀.₂₅Ga₀.₇₅N", "series": ["H beside O on the N site of Al₀.₂₅Ga₀.₇₅N in a stack of Si₃N₄ on the polar faces of Al₀.₂₅Ga₀.₇₅N, by its depth at interface 1, the metal face, (0001), of Al₀.₂₅Ga₀.₇₅N under Si₃N₄"], "model": "The clean cell has 292 atoms and is 11.5 × 11.5 Å in the plane. It repeats 12 Å of Al₀.₂₅Ga₀.₇₅N and 11 Å of amorphous Si₃N₄, with no vacuum. In the plane the Al₀.₂₅Ga₀.₇₅N has r²SCAN's lattice constant of GaN (a = 3.184 Å). About a quarter of each plane's cations are Al, at random, but its band edges are an ordered alloy's. The film is one small network of about 3.0 g/cm³, which stands in for the glass. 10% of its atoms are H, which its band edges and permittivity leave out. Interface 1 has ten Ga–N and three Al–N bonds to the film. Interface 2 has seven N–Si bonds to the film, with three threefold N atoms left unbonded to it. Both faces' bonding was chosen by counting electrons, to fill every bond and to offset the crystal's polarisation. In r²SCAN the highest filled level, which lies mostly on N in the film, is 0.5 eV over the channel's valence edge. The cell has one twofold N atom, five fourfold N atoms and one fivefold Si atom. The cell has the bonds of a model of Si₃N₄ on the polar faces of GaN. That is one of 48 networks that were annealed by switching bonds under a model of springs, with 21 H atoms on chosen sorts of site. The learned potential PET-MAD relaxed the lowest, and r²SCAN chose among eight for a low energy, a clean gap, a small field in the channel and a usual density. The cell was aged until 47 anneals and pushes with PET-MAD proposed nothing that r²SCAN put 0.01 eV lower. r²SCAN then relaxed its atoms and its period. A real interface has many local structures, and this is only one.", "method": "Plane-wave PAW DFT in our DFT code, with waves that fade out about a cutoff of 510 eV and end at 561, the one k-point (¼, ¼, ¼) and 0.01 eV of Gaussian smearing. The meta-GGA r²SCAN and the screened hybrid HSE06 each relaxed all the atoms, at a fixed lattice. The learned potential PET-MAD, which knows no charge, relaxed 52 starts of the bare defect and 92 with the passivant, and proposed their forms. Rough neutral single points, and then the relaxed states' orbitals, suggested which charges could be stable with the Fermi level between about 0.0 and 4.0 eV on HSE06's scale below. No charge past ±4 was tried, nor past ±2 in a cell that differs from the clean one only by an O atom or an added H. r²SCAN relaxed the likeliest forms, and any that were built by rule, with the charge +1 or 0 when bare and +2, +1 or 0 with the passivant. In each charge that the bare defect or the passivated one held, it also relaxed any new form among the lowest two that another learned potential found from those forms and 32 or more distortions. For the bare and the passivated defect that search had two rounds, whose starts and forms are counted together, repeats included. The second had more and other distortions, and handed up to twice as many forms to r²SCAN. HSE06 relaxed the lowest of them, and further starts. Each charge's lowest state was then solved again with a free spin and a search for lower electronic states. A charge counts only if it stays at the defect, and its periodic images are removed by this study's own solution of Komsa and Pasquarello's model for layered dielectrics. The single points are only of the charges that HSE06 holds. So small a cell can't show a shallow level. A layer's band edges are calculated apart, in the same functional on a k-mesh, and lined up by the potential at its inner atoms. They are the bulk material's, and lack a thin layer's confinement, though a monolayer's are those of the lone sheet. A crystal's have r²SCAN's shift from spin–orbit coupling, which nothing else has, and a glass's lie in the tails of its bands. No energy has vibrations or temperature.", "known_errors": "Against 10 measured activation energies of H₂'s reaction with dangling bonds and of the H's loss, with zero-point terms, HSE06 was 0.35 eV off on average (16% of their size). That missed our marks, but beat predicting no change between like cases. The others' mean misses were: HISS 0.36 eV (17%), r²SCAN 0.39 eV (18%). At the Si and Ge of a channel, its barriers counted from H₂ in the gas were on average 0.33 eV too low (21%), and its energies to free an H atom 0.48 eV too high (18%). Some of the measured barriers count from H₂ dissolved in the oxide, which could move that first error by 0.1 eV (6%) either way. Those are all in Si, SiGe, SiC or SiO₂, and no other material's, passivant's or step's energy was checked. r²SCAN's anharmonic X–H stretches were on average 2.6% from 12 measured ones, some of them on free surfaces. That failed our check, as it did no better between like cases than predicting no change. Against 10 measured levels of dangling bonds at Si and SiC under SiO₂, HSE06 was 0.58 eV off on average (28% of the gap). That failed our check, as it did no better between like cases than predicting no change. On Si its +1/0 levels were on average 0.31 eV too low (28%), and its 0/−1 levels 0.13 eV too high (12%). On SiC those of a C adatom over a second-layer C, which may not be the measured centre, were 2.01 eV too high (62%). On the hollow site, which was tried afterwards, its +1/0 level was 0.43 eV too low (13%), and its 0/−1 level 0.92 eV too high (28%). Against 46 measured levels of main-group defects in bulk crystals, placed in the middle of such stacks' channels, HSE06 gave a value for 43, and was 0.13 eV off on average (7% of the gap). That missed our marks, but beat predicting no change between like cases. Against 24 measured levels of transition metals placed likewise, HSE06 was 0.18 eV off on average (13% of the gap). That passed our check. Against 9 measured levels in insulators, which are less surely assigned, HSE06 gave a value for 7, and was 0.54 eV off on average (8% of the insulator's calculated gap), mostly too low. That missed our marks, but beat predicting no change between like cases. Against 36 measured valence offsets at insulators, HSE06 was 0.73 eV off on average (36% of their size), mostly too low. That missed our marks, but beat predicting no change between like cases. HSE06's isotropic hyperfine couplings were a median of 22% from 9 measured ones. That missed our marks, but beat predicting no change between like cases. This stack's HSE06 barrier for holes from Al₀.₂₅Ga₀.₇₅N into amorphous Si₃N₄, at its (0001) face, is 0.83 eV (19% of the latter layer's calculated gap) under one laboratory's measurement. This stack's HSE06 barrier for electrons from Al₀.₂₅Ga₀.₇₅N into amorphous Si₃N₄, at its (0001) face, is 0.70 eV (94%) over one laboratory's measurement. At the nitride's K centre (a dangling bond on Si with three N behind it), HSE06 had the neutral's spin on that Si, as measured, at 6 of 6 sites, and the measured negative U at 2 of 6 sites (with no value at 1). The mean of its two levels was 1.22 eV too low (27% of the gap). This is no independent check. A 4×4 k-mesh moved r²SCAN's formation energies of seven defects by up to 0.03 eV (about 1%) in a stack on Si that is 12 Å wide, and a Si vacancy's by 0.18 eV (about 5%) in one of 11 Å. The search for forms had one round unless the method says two, and it can miss a lower one, above all in a glass. After one round, a harder search put some charge over 0.1 eV lower in r²SCAN in 18 of 70 random defects, by 0.55 eV on average (19% of those formation energies) and up to 1.3. After two, a third round did so in 8 of 50 others, by 0.47 eV on average (23% of those formation energies) and up to 1.0. A state with fewer than two unpaired electrons had our DFT code's light search for lower electronic states, and its standard one lowered none of 180 such states. In 139 defects, VASP's r²SCAN levels on the same structures differed by 0.02 eV on average (0.8% of the first layer's HSE06 gap). In 73 cases drawn at random, a wider search from another seed found a passivated form over 0.1 eV lower in r²SCAN for 21, by up to 3.44 eV (74% of its binding energy). In 69 cases, VASP's r²SCAN binding energy on the same structures differed by 0.03 eV on average (0.5%).", "notes": ["In HSE06's charge +2 and 0 the passivant isn't bonded to O293, as it is in the rest. A level between the two sorts moves the passivant, which may have a barrier.", "The lone interstitial: In HSE06's charge +1 it brings the new bonds N5–Al50 and N65–H293. In HSE06's charge −1 it brings the new bonds Al50–H293, Al51–H293 and Al56–H293.", "In HSE06 the valence band of amorphous Si₃N₄ reaches into the gap of Al₀.₂₅Ga₀.₇₅N, to 0.40 eV, so a level or a Fermi level under that lies in that band.", "At a level outside the gap of Al₀.₂₅Ga₀.₇₅N, one of the two charges would in time give its carrier to those bands. It stays at the defect here, since this thin cell's gap is wider or its own atoms hold it."], "conventions": "Edges, levels and orbitals count from each functional's own valence edge of Al₀.₂₅Ga₀.₇₅N, where that layer comes nearest to the bare defect, though a lone interstitial inside that layer counts from the edge at its own place. A built-in field makes that edge vary with depth, which moves any energy that changes the charge. A binding energy is what it takes to remove the passivant, and a reaction energy is negative where passivation gives energy off. An energy at an edge or at mid-gap has the Fermi level there in Al₀.₂₅Ga₀.₇₅N, and each defect in its lowest held charge. Atoms keep their numbers in the clean stack, added ones follow those, and z runs across the layers. Each near atom is at its periodic image nearest the defect, so a bond may cross the cell's edge. An IAO charge is an atom's charge in our DFT code's intrinsic atomic orbitals.", "band_edges_eV": {"HSE06": {"Al₀.₂₅Ga₀.₇₅N": {"valence": 0.0, "conduction": 3.72}, "amorphous Si₃N₄": {"valence": 0.4, "conduction": 4.84}}, "HISS": {"Al₀.₂₅Ga₀.₇₅N": {"valence": 0.0, "conduction": 4.6}, "amorphous Si₃N₄": {"valence": 0.36, "conduction": 5.63}}, "TASK": {"Al₀.₂₅Ga₀.₇₅N": {"valence": 0.0, "conduction": 3.68}, "amorphous Si₃N₄": {"valence": 0.46, "conduction": 4.97}}, "r²SCAN": {"Al₀.₂₅Ga₀.₇₅N": {"valence": 0.0, "conduction": 2.9}, "amorphous Si₃N₄": {"valence": 0.49, "conduction": 4.05}}, "G₀W₀ from HSE06, in the bulk crystal, on HSE06's scale, with no like correction to the defect's levels": {"known_error": "G₀W₀'s edges aren't shown to be better than the hybrids'. It has no vertex terms or vibrations, its gap of Si is 1.41 eV, or 26% over the 1.12 measured at room temperature, and a start from r²SCAN made seven crystals' gaps 6 to 15% narrower.", "Al₀.₂₅Ga₀.₇₅N": {"valence": -0.83, "conduction": 3.66}}}, "binding_energy_eV": {"against a free H atom": {"with both in charge +1": {"HSE06": -0.61, "HISS": -0.66, "r²SCAN": -0.49}, "with both in charge 0": {"HSE06": 2.36, "HISS": 2.44}, "at the valence edge": {"HSE06": 3.71, "HISS": 4.19, "r²SCAN": 3.13}, "at mid-gap": {"HSE06": 1.85, "HISS": 1.89, "r²SCAN": 1.68}, "at the conduction edge": {"HSE06": 2.04, "HISS": 2.08, "r²SCAN": 1.88}}, "against interstitial H, as found at one place 5.8 Å into the Al₀.₂₅Ga₀.₇₅N": {"at the valence edge, where HSE06 gives that the charge +1": {"HSE06": -0.32, "r²SCAN": -0.31}, "at mid-gap, where HSE06 gives that the charge +1": {"HSE06": -0.32, "r²SCAN": -0.31}, "at the conduction edge, where HSE06 gives that the charge −1": {"HSE06": 0.8, "r²SCAN": 0.83}}}, "reaction_energy_at_mid-gap_eV": {"exchanging atoms with H₂ molecules": {"HSE06": 0.41, "HISS": 0.38, "r²SCAN": 0.66}}, "effect on the gap of Al₀.₂₅Ga₀.₇₅N": {"bare, it has the charge +1 across the gap, as a fixed charge or an ionised donor; with the passivant, it has a deep level in the gap": ["HSE06", "r²SCAN"], "bare, it has a deep level in the gap; with the passivant, it has a deep level in the gap": ["HISS", "TASK"]}, "lowest_held_charges_as_the_Fermi_level_rises_through_that_gap": {"bare": {"HSE06": ["+1"], "HISS": ["+1", "−1"], "TASK": ["+1", "−1"], "r²SCAN": ["+1"]}, "passivated": {"HSE06": ["+2", "0"], "HISS": ["+2", "0"], "TASK": ["+2", "0"], "r²SCAN": ["+2", "0"]}}, "charge_transition_levels_eV": {"bare": {"+1/0, which are never the lowest together in HSE06": {"HSE06": 4.04, "HISS": 4.6, "TASK": 3.92}, "+1/−1": {"HSE06": 3.88, "HISS": 4.42, "TASK": 3.65}, "0/−1, which are never the lowest together in HSE06": {"HSE06": 3.72, "HISS": 4.24, "TASK": 3.38}}, "passivated": {"+2/+1, which are never the lowest together in HSE06": {"HSE06": 4.32, "HISS": 4.85, "TASK": 3.99, "r²SCAN": 3.61}, "+2/0": {"HSE06": 2.7, "HISS": 3.17, "TASK": 2.19, "r²SCAN": 2.07}, "+1/0, which are never the lowest together in HSE06": {"HSE06": 1.07, "HISS": 1.5, "TASK": 0.39, "r²SCAN": 0.53}}}, "agreement_of_the_functionals": {"spread_of_the_binding_energy_at_mid-gap": "0.21 eV, or 11% of HSE06's binding energy", "all_give_the_reaction_with_the_elements_one_sign": true}, "bare_at_mid-gap_in_HSE06": [{"charge": "+1", "net_spin_moment_mu_B": 0, "atoms": [{"atom": "O293", "bonds_angstrom": {"Al88": 1.937, "Al81": 1.945, "Ga48": 2.061, "Ga89": 2.122}, "bond_angles_degrees": [105.2, 106.5, 109.7, 109.9, 110.5, 114.5], "iao_charge": -0.77}], "new_bonds_angstrom": {"Ga48–O293": 2.06, "Al81–O293": 1.94, "Al88–O293": 1.94, "Ga89–O293": 2.12}, "largest_move_of_a_host_atom_angstrom": {"within 5 Å": 0.12, "beyond": 0.02}, "included_correction_for_periodic_images_eV": 0.11}], "passivated_in_HSE06": [{"charge": "+2", "net_spin_moment_mu_B": 0, "atoms": [{"atom": "O293", "bonds_angstrom": {"Al81": 1.918, "Al88": 1.948, "Ga48": 2.06, "Ga89": 2.153}, "bond_angles_degrees": [105.1, 107.7, 109.1, 109.6, 110.2, 114.7], "iao_charge": -0.77}, {"atom": "H294", "bonds_angstrom": {"N65": 1.008}, "iao_charge": 0.25}, {"atom": "Al50", "bonds_angstrom": {"N36": 1.878, "N38": 1.881, "N33": 1.881, "N5": 1.917}, "bond_angles_degrees": [94.4, 96.5, 97.1, 117.0, 119.5, 120.3], "iao_charge": 1.06, "iao_charge_in_the_clean_stack": 1.08}, {"atom": "N65", "bonds_angstrom": {"H294": 1.008, "Al81": 1.883, "Ga78": 1.973, "Ga83": 1.977}, "bond_angles_degrees": [94.6, 106.4, 111.5, 112.6, 112.7, 117.2], "iao_charge": -0.85, "iao_charge_in_the_clean_stack": -0.96}], "new_bonds_angstrom": {"N5–Al50": 1.92, "Ga48–O293": 2.06, "N65–H294": 1.01, "Al81–O293": 1.92, "Al88–O293": 1.95, "Ga89–O293": 2.15}, "broken_bonds_angstrom": {"Al50–N65": 2.99}, "largest_move_of_a_host_atom_angstrom": {"within 5 Å": 0.79, "beyond": 0.15}, "included_correction_for_periodic_images_eV": 0.39, "near_atoms_angstrom": {"O293": [0.64, 0.2, -0.46], "Al88": [0.14, -1.58, 0.15], "Ga89": [-0.83, 1.63, 0.18], "Al81": [2.35, 0.8, 0.16], "N103": [0.15, -1.54, 2.01], "N70": [-1.58, -2.01, -0.51], "Ga48": [0.61, 0.28, -2.52], "N104": [-0.74, 1.57, 2.07], "Ga108": [0.59, 0.26, 2.67], "N73": [-2.51, 1.02, -0.5], "Ga86": [-2.97, -0.78, 0.11], "N62": [1.42, -2.78, -0.48], "N96": [2.34, 0.76, 2.01], "N65": [3.61, -0.52, -0.29], "Ga115": [-1.65, -2.03, 2.64], "N101": [-3.02, -0.79, 2.03], "Ga118": [-2.55, 1.02, 2.64], "H294": [3.61, -0.72, -1.28], "N36": [2.35, 0.82, -3.08], "Ga78": [3.19, -2.38, 0.24], "Al50": [3.71, -0.47, -3.27], "N33": [3.22, -2.27, -3.03], "Ga83": [5.46, -0.01, 0.17], "N38": [5.51, 0.03, -3.11], "N5": [3.73, -0.5, -5.19]}}, {"charge": "+1", "net_spin_moment_mu_B": 1, "atoms": [{"atom": "O293", "bonds_angstrom": {"H294": 1.095, "Al88": 1.91, "Al81": 1.919, "Ga48": 2.076}, "bond_angles_degrees": [93.3, 97.8, 98.2, 113.5, 117.7, 124.9], "iao_charge": -0.7}, {"atom": "H294", "bonds_angstrom": {"O293": 1.095, "Ga89": 1.787}, "bond_angles_degrees": [178.9], "iao_charge": 0.21}, {"atom": "Ga89", "bonds_angstrom": {"H294": 1.787, "N75": 1.907, "N104": 1.913, "N73": 1.92}, "bond_angles_degrees": [100.0, 101.8, 103.7, 115.4, 115.8, 116.5], "iao_charge": 0.61, "iao_charge_in_the_clean_stack": 0.85}], "new_bonds_angstrom": {"Ga48–O293": 2.08, "Al81–O293": 1.92, "Al88–O293": 1.91, "Ga89–H294": 1.79, "O293–H294": 1.09}, "largest_move_of_a_host_atom_angstrom": {"within 5 Å": 0.37, "beyond": 0.04}, "hirshfeld_spins": {"Ga89": 0.28, "O293": 0.2, "H294": 0.13, "N104": 0.07}, "hyperfine_couplings_MHz": [{"atom": "Ga89", "isotope": "Ga-69", "isotropic": 862.1, "principal_values": [752.7, 752.8, 1080.7]}, {"atom": "O293", "isotope": "O-17", "isotropic": -195.8, "principal_values": [-266.8, -160.5, -160.1]}, {"atom": "H294", "isotope": "H-1", "isotropic": 106.4, "principal_values": [68.7, 69.2, 181.4]}, {"atom": "N104", "isotope": "N-14", "isotropic": 18.2, "principal_values": [14.3, 14.4, 25.7]}], "localised_orbitals": [{"eV": 1.21, "spin": "up", "filling": 1.0, "share_on_the_near_atoms": 0.88, "largest_shares": {"H294": 0.29, "O293": 0.16, "Ga89": 0.15, "N104": 0.08}}, {"eV": 3.28, "spin": "down", "filling": 0.0, "share_on_the_near_atoms": 0.8, "largest_shares": {"H294": 0.26, "Ga89": 0.14, "O293": 0.14, "N104": 0.06}}], "included_correction_for_periodic_images_eV": 0.11}, {"charge": "0", "net_spin_moment_mu_B": 0, "atoms": [{"atom": "O293", "bonds_angstrom": {"Al81": 1.821, "Ga48": 1.924, "Al88": 1.941}, "bond_angles_degrees": [113.7, 117.2, 119.0], "iao_charge": -0.81}, {"atom": "H294", "bonds_angstrom": {"Ga89": 1.669, "Al88": 1.739}, "bond_angles_degrees": [132.3], "iao_charge": -0.23}], "new_bonds_angstrom": {"Ga48–O293": 1.92, "Al81–O293": 1.82, "Al88–O293": 1.94, "Al88–H294": 1.74, "Ga89–H294": 1.67}, "largest_move_of_a_host_atom_angstrom": {"within 5 Å": 0.2, "beyond": 0.05}, "included_correction_for_periodic_images_eV": 0.0}], "hydrogen's_vibrations_in_r²SCAN": {"charge": "+2", "stretches_with_only_that_bond's_atoms_moving_per_cm": [{"bond": "N65–H294", "length_angstrom": 1.011, "with_H": {"harmonic": 3536, "anharmonic_fundamental": 3393}, "with_D": {"harmonic": 2584, "anharmonic_fundamental": 2506}}], "harmonic_modes_of_its_H_with_all_other_atoms_held_per_cm": [638, 744, 3437], "their_zero_point_energy_eV": {"H": 0.299, "D": 0.211}}, "higher_forms_with_the_passivant": {"charge +2": {"r²SCAN": [{"eV_higher": 0.91, "net_spin_moment_mu_B": 0, "new_bonds_angstrom": {"Ga48–O293": 2.06, "Al81–O293": 1.9, "Al88–O293": 1.93, "Ga89–O293": 2.13, "N96–H294": 1.02, "Ga110–H294": 1.88}, "broken_bonds_angstrom": {"N96–Ga110": 2.81}}, {"eV_higher": 0.94, "net_spin_moment_mu_B": 0, "new_bonds_angstrom": {"N33–H294": 1.02, "Ga48–O293": 2.04, "Al81–O293": 1.95, "Al88–O293": 1.93, "Ga89–O293": 2.14}}, {"eV_higher": 1.02, "net_spin_moment_mu_B": 0, "new_bonds_angstrom": {"Ga48–O293": 2.09, "Al81–O293": 1.94, "Al88–O293": 1.91, "Ga89–O293": 2.12, "N103–H294": 1.01, "Ga115–H294": 1.86}, "broken_bonds_angstrom": {"N103–Ga115": 2.75}}, {"eV_higher": 1.05, "net_spin_moment_mu_B": 0, "new_bonds_angstrom": {"Ga48–O293": 2.1, "N62–H294": 1.02, "Ga76–H294": 1.89, "Al81–O293": 1.94, "Al88–O293": 1.88, "Ga89–O293": 2.09}, "broken_bonds_angstrom": {"N62–Ga76": 2.74}}, {"eV_higher": 1.1, "net_spin_moment_mu_B": 0, "new_bonds_angstrom": {"N36–H294": 1.02, "Ga48–O293": 2.08, "Al81–O293": 1.98, "Al88–O293": 1.94, "Ga89–O293": 2.13}, "broken_bonds_angstrom": {"Ga21–N36": 2.77}}, {"eV_higher": 2.04, "net_spin_moment_mu_B": 0, "new_bonds_angstrom": {"Ga48–O293": 2.24, "Al81–O293": 1.97, "Al88–O293": 1.96, "O293–H294": 0.97}}]}, "charge +1": {"r²SCAN": [{"eV_higher": 0.05, "net_spin_moment_mu_B": 1, "new_bonds_angstrom": {"Ga48–O293": 2.07, "N65–H294": 1.06, "Ga78–H294": 1.8, "Al81–O293": 1.93, "Al88–O293": 1.96, "Ga89–O293": 2.14}, "broken_bonds_angstrom": {"N65–Ga78": 2.84}}, {"eV_higher": 0.08, "net_spin_moment_mu_B": 1, "new_bonds_angstrom": {"Ga48–O293": 2.13, "Al81–O293": 1.95, "Al88–O293": 1.95, "Ga89–O293": 2.06}}]}, "charge 0": {"r²SCAN": [{"eV_higher": 0.22, "net_spin_moment_mu_B": 0, "new_bonds_angstrom": {"Ga48–O293": 1.96, "Al81–O293": 2.02, "Al81–H294": 1.71, "Al88–O293": 2.02, "Al88–H294": 1.7, "Ga89–O293": 1.98}}, {"eV_higher": 0.49, "net_spin_moment_mu_B": 0, "new_bonds_angstrom": {"Ga48–H294": 1.63, "Al81–O293": 1.9, "Al88–O293": 1.9, "Ga89–O293": 1.93}}]}}, "run_times": ["r²SCAN relaxation in our DFT code, 25 runs (292 to 293 atoms): 58 to 549 s each on 16 vCPUs (AMD EPYC, Intel Xeon).", "search of the defect's forms with the learned potential PET-MAD, 6 runs (292 to 293 atoms): 196 to 776 s each on 16 vCPUs (AMD EPYC, Intel Xeon).", "r²SCAN single point with a search for lower states in our DFT code, 4 runs (292 to 293 atoms): 136 to 545 s each on 16 vCPUs (AMD EPYC, Intel Xeon).", "r²SCAN rough single points on the proposed forms in our DFT code, 15 runs (292 to 293 atoms): 68 to 306 s each on 16 vCPUs (AMD EPYC, AMD EPYC 9755, Intel Xeon, Intel Xeon 6975P-C, Intel Xeon Platinum 8259CL, Intel Xeon Platinum 8488C).", "r²SCAN relaxation in our DFT code, 28 runs (292 to 293 atoms): 11 to 25 s each on one H100.", "relaxations with a learned potential, and not DFT, 15 runs (292 to 293 atoms): 7 to 17 s each on one shared H100.", "r²SCAN single point with a search for lower states in our DFT code, 5 runs (292 to 293 atoms): 12 to 20 s each on one H100.", "HSE06 relaxation in our DFT code (292 atoms): 342 s on 16 vCPUs (AMD EPYC).", "HSE06 single point with a search for lower states in our DFT code, 4 runs (292 to 293 atoms): 33 to 58 s each on one H200.", "HSE06 relaxation in our DFT code, 9 runs (292 to 293 atoms): 17 to 43 s each on one H100.", "HSE06 single point with a search for lower states in our DFT code, 6 runs (292 to 293 atoms): 36 to 53 s each on one H100.", "HISS single point with a search for lower states in our DFT code, 6 runs (292 to 293 atoms): 51 to 79 s each on one H100.", "HISS single point with a search for lower states in our DFT code (292 atoms): 59 s on one H200.", "TASK single point with a search for lower states in our DFT code, 6 runs (292 to 293 atoms): 13 to 20 s each on one H100.", "TASK single point with a search for lower states in our DFT code (292 atoms): 134 s on 16 vCPUs (AMD EPYC).", "r²SCAN displacements of hydrogen in our DFT code (293 atoms): 774 s on 16 vCPUs (AMD EPYC 9755).", "HSE06 relaxation in our DFT code, 5 runs (293 atoms): 14 to 27 s each on one H200."]}